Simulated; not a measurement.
{"formula": "Ba2AlGe3", "space_group": "Pmm2", "property": "relaxed structure and formation energy", "method": {"name": "r²SCAN", "program": "dft", "known_error": "On alloys and other crystals with few anions or none in our tests, it missed measured formation enthalpies by 0.05 eV per atom and volumes by 1.5% on average. Its competing phases and elements may have used any of our builds. Put on one zero, their energies agreed within 0.13 meV per atom in nine of ten, but about one magnetic run in fifty ended in another state."}, "notes": ["A learned potential took the relaxation's first steps, and DFT finished it. No distortion of lower symmetry was looked for, except any that an order of spins or orbitals brings, so the crystal may be unstable against one.", "The hull is built from a list of measured and predicted phases of these elements, in the same method. Most of those were relaxed by a learned potential and then loosely by DFT, which in a few left the potential's cell as it was.", "The states at the Fermi level are averaged over about 0.1 eV.", "A label such as Ba1 counts that element's sites, in the structure's order.", "The formation energy is relative to bcc Ba, fcc Al and diamond Ge.", "Our list of phases has no other structure of this formula, so none was compared."], "values": {"formation_energy_eV_per_atom": -0.55, "energy_above_hull_meV_per_atom": 66, "cohesive_energy_eV_per_atom": 3.77, "band_gap_eV": 0.0, "states_at_fermi_level_per_eV_per_atom": 0.45, "unenhanced_sommerfeld_coefficient_mJ_per_K2_per_mol_of_atoms": 1.07, "density_g_per_cm3": 5.11, "volume_Å3_per_atom": 28.15, "magnetic_order": "none", "dimensions_of_bonding": 3, "is_polar": true, "nearest_neighbours_Å": {"Al–Ge": 2.52, "Ge–Ge": 2.53, "Ba–Ge": 3.5}, "neighbours": {"Ba1": "10 Ge (2 at 3.50, 4 at 3.56 and 4 at 3.64 Å), 2 Al at 3.62 Å and 6 Ba (2 at 4.20, 2 at 4.43 and 2 at 4.52 Å)", "Ba2": "8 Ge (2 at 3.50, 4 at 3.56 and 2 at 3.61 Å), 4 Al at 3.64 Å and 6 Ba (2 at 4.20, 2 at 4.43 and 2 at 4.52 Å)", "Al": "3 Ge at 2.52 Å and 6 Ba (2 at 3.62 and 4 at 3.64 Å)", "Ge1": "1 Al at 2.52 Å, 2 Ge at 2.55 Å and 6 Ba (2 at 3.50 and 4 at 3.56 Å)", "Ge2": "3 Ge (1 at 2.53 and 2 at 2.55 Å) and 6 Ba (2 at 3.50 and 4 at 3.56 Å)", "Ge3": "2 Al at 2.52 Å, 1 Ge at 2.53 Å and 6 Ba (2 at 3.61 and 4 at 3.64 Å)"}, "lowest_mixture_of_other_formulas": [{"formula": "Ba3Al2Ge4", "space_group": "C2/m", "share_of_atoms": 0.75, "formation_energy_eV_per_atom": -0.611, "structure_is_by_analogy": true}, {"formula": "BaGe2", "space_group": "Pnma", "share_of_atoms": 0.25, "formation_energy_eV_per_atom": -0.631, "structure_is_from": "the Materials Project"}], "energy_above_that_mixture_meV_per_atom": 66}, "structure": {"cell": {"a": 4.428, "b": 5.082, "c": 7.505}, "sites": [["Ba", "1a", 0, 0, 0], ["Ba", "1c", 0.5, 0, 0.4749], ["Al", "1b", 0, 0.5, 0.6565], ["Ge", "1b", 0, 0.5, 0.3211], ["Ge", "1d", 0.5, 0.5, 0.1536], ["Ge", "1d", 0.5, 0.5, 0.8158]], "relaxed_in": "r²SCAN", "before_relaxation": {"source": "a calculated one from the Alexandria database", "space_group": "Pmm2", "cell": {"a": 4.43, "b": 5.043, "c": 7.714}, "sites": [["Ba", "1a", 0, 0, 0], ["Ba", "1c", 0.5, 0, 0.4795], ["Al", "1b", 0, 0.5, 0.6587], ["Ge", "1b", 0, 0.5, 0.3282], ["Ge", "1d", 0.5, 0.5, 0.1554], ["Ge", "1d", 0.5, 0.5, 0.8177]]}}, "notes_on_the_results": {"notes": ["No moments survive from a start with parallel spins."]}, "run_times": {"relaxation_and_ground_state": ["The learned potential PET-MAD, first guess at the structure, which DFT may not use (6 atoms): 11 s on 4 vCPUs (Intel Xeon).", "r²SCAN single point, 4 runs (6 atoms): from 11 s (180 k-points, light settings) to 21 s (540 k-points) on 4 vCPUs (AMD EPYC), summing to 67 s.", "r²SCAN relaxation (6 atoms, 224 k-points, 5 steps): 25 s on 4 vCPUs (AMD EPYC).", "r²SCAN relaxation (6 atoms, 540 k-points, 5 steps): 12 s on 16 vCPUs (AMD EPYC).", "r²SCAN single point with band energies (6 atoms, 280 k-points, bands at 240 k-points): 12 s on 16 vCPUs (AMD EPYC).", "Together these used 13 vCPU-minutes."]}}